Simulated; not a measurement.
{"formula": "ZrPdCuAl", "space_group": "P6_3mc", "property": "electric field gradients and quadrupole couplings", "method": {"name": "r²SCAN", "program": "our DFT code", "known_error": "In our tests on 74 crystals, 83 quadrupole couplings of various elements lay typically 10% from the measured ones, and within 25% four times in five, though small ones can be far off."}, "notes": ["The gradients are for atoms at rest. Vzz is the tensor's principal value of largest size. A coupling is the size of eQVzz/h, for the isotope's tabulated quadrupole moment Q (Stone, IAEA, INDC(NDS)-0833, 2021).", "The gradient at Pd is what is left of large parts that cancel. In our repeats of gradients over 0.3 × 10²¹ V/m² that passed our other checks, our DFT code's and VASP's sizes differed by over a quarter at 3 of 36 sites of Pd and 12 of 55 of Pt."], "caution": "Some of these results are doubtful; see the notes after them.", "structure": {"cell": {"a": 4.273, "c": 8.234}, "sites": [["Zr", "2b", "1/3", "2/3", 0], ["Pd", "2b", "1/3", "2/3", 0.3357], ["Cu", "2b", "1/3", "2/3", 0.667], ["Al", "2a", 0, 0, 0.2509]], "relaxed_in": "r²SCAN", "starting_structure": "a calculated one from the Open Quantum Materials Database"}, "values": {"sites": {"Zr": {"Vzz_1e21_V_per_m2": -6.15, "asymmetry": 0.0, "isotope": "91Zr", "quadrupole_coupling_size_MHz": 26.2, "highest_NQR_line_MHz": 7.85}, "Pd": {"Vzz_1e21_V_per_m2": 0.06, "asymmetry": 0.0, "isotope": "105Pd", "quadrupole_coupling_size_MHz": 0.927, "highest_NQR_line_MHz": 0.278}, "Cu": {"Vzz_1e21_V_per_m2": -0.12, "asymmetry": 0.0, "Vzz_axis": "along c (along its bonds to Pd and Zr)", "isotope": "63Cu", "quadrupole_coupling_size_MHz": 0.623, "highest_NQR_line_MHz": 0.312}, "Al": {"Vzz_1e21_V_per_m2": 3.81, "asymmetry": 0.0, "isotope": "27Al", "quadrupole_coupling_size_MHz": 13.5, "highest_NQR_line_MHz": 4.05}}}, "ground_state": {"method": "r²SCAN", "program": "our DFT code", "energy_above_hull_meV_per_atom": 28, "magnetic_order": "none"}, "notes_on_the_results": {"notes": ["At Cu, a coarser mesh of k-points changes the gradient by 9%.", "By Löwdin's projections, Cu's d orbitals hold 9.66 electrons, and dxy + dx²−y² − (dxz + dyz)/2 − dz² is +0.01, with z along the axis of Vzz. These counts move charge from anions to cations, so they compare only between sites with like neighbours, and to about 0.03 electron. A positive imbalance makes Vzz more positive, but uneven p orbitals, which aren't counted, often outweigh it.", "At Zr, Pd and Al, a coarser mesh of k-points may change the gradient by up to a quarter, or by 0.04 × 10²¹ V/m² where it is small."]}, "run_times": {"this_property": ["Our DFT code, r²SCAN single point with electric field gradients (8 atoms, 3,610 k-points): 35 s on 16 vCPUs (Intel Xeon).", "Our DFT code, r²SCAN single point with electric field gradients (8 atoms, 1,800 k-points): 17 s on 4 vCPUs (AMD EPYC).", "Our DFT code, r²SCAN single point (8 atoms, 864 k-points): 16 s on 4 vCPUs (AMD EPYC).", "Together these used 12 vCPU-minutes."]}}